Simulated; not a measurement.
{"formula": "Co5B2P", "space_group": "I4/mcm", "property": "orbital make-up of the electronic states", "method": {"name": "r²SCAN, with Löwdin's projections of the states", "program": "our DFT code", "known_error": "In our tests on 61 crystals, our DFT code and VASP agreed within 0.05 eV on a centre and 1 point on a share nine times in ten, but another choice of orbitals often changes a share by 10 to 60% of itself, and typically moves a centre by 0.1 eV, or by 0.3 for an early metal's d and 0.7 for a metal's p."}, "notes": ["Our DFT code projects the states on free atoms' orbitals, made orthogonal by Löwdin's method, and our own script averages over energy, so counts and shares are approximate.", "A shell's centre is the mean energy of the middle 80% of its filled states, over all its element's atoms, and its marks are the means around their 10% and 90% points. Its count includes its share of the bonds, so a formally empty shell has one too.", "Energies are from the Fermi level, and states are counted down to −12 eV, or −17 for B 2p and P 3p. A shell may have gaps between its marks, so its centre is a mean and needn't be a level. Weight in a distant band can pull a mark far out, and the centre too.", "Densities of states are of both spins, and are converged to about 5%, except beside narrow peaks and in dips. Those at the Fermi level are averaged over about 0.1 eV, so beside a steep edge they take in its tail.", "The rest of the states lies in shells that aren't named, such as most elements' outer s, or in no orbital, as between the atoms. Most metals' empty p shells aren't projected on, so their neighbours' counts and shares take in part of that weight.", "The remaining notes are on the crystal's structure and ground state.", "r²SCAN puts the magnetic metals Cr, Fe and Co too low in energy beside many of their compounds, so one that has been made can seem unstable, most of all where that element is among its competing phases.", "r²SCAN can give a metal moments that are too large, or that the real one lacks, and can choose the wrong order."], "structure": {"cell": {"a": 5.439, "c": 9.88}, "sites": [["Co", "4c", 0, 0, 0], ["Co", "16l", 0.1649, 0.6649, 0.1396], ["B", "8h", 0.3776, 0.8776, 0], ["P", "4a", 0, 0, 0.25]], "relaxed_in": "r²SCAN", "starting_structure": "a calculated one from the Materials Project"}, "values": {"filled_shells": {"Co 3d": {"electrons_per_atom": 7.8, "centre_eV": -2.82, "lower_mark_eV": -5.5, "upper_mark_eV": -0.9}, "B 2p": {"electrons_per_atom": 2.8, "centre_eV": -5.46, "lower_mark_eV": -9.4, "upper_mark_eV": -2.2}, "P 3p": {"electrons_per_atom": 3.7, "centre_eV": -6.25, "lower_mark_eV": -8.3, "upper_mark_eV": -3.0}}, "states_at_the_fermi_level_per_eV_per_atom": 0.47, "mean_states_per_eV_per_atom_in_ranges_from_the_fermi_level": {"−1.5 to 0 eV": 0.78, "−0.3 to 0 eV": 0.36, "0 to 0.3 eV": 0.6, "0 to 1.5 eV": 0.63}, "shares_at_the_fermi_level_percent": {"Co 3d": 83, "B 2p": 8, "P 3p": 5, "the rest": 5}, "states_at_the_fermi_level_per_eV_per_atom_of_its_element": {"Co 3d": 0.62, "B 2p": 0.14, "P 3p": 0.17}}, "ground_state": {"method": "r²SCAN", "program": "our DFT code", "energy_above_hull_meV_per_atom": 62, "magnetic_order": "ferromagnetic"}, "notes_on_the_results": {"notes": ["Within 1.5 eV of the Fermi level the density of states, per eV and atom and averaged over about 0.1 eV, is highest (1.20) at −0.70 eV. Within 1.5 eV of the Fermi level it is lowest (0.34) at −0.10 eV."]}, "run_times": {"this_property": ["Our DFT code, r²SCAN single point with density of states (16 atoms, 8×8×8 k-mesh, 14×14×14 k-mesh for the density of states, spin-polarised): 39 s on 16 vCPUs (AMD EPYC)."]}}